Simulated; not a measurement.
{"series": "The size of In on a site in metals", "what_changes": "the host", "about": "These values are gathered from the members' own records, and the series may have further members that aren't given here. A pair of members is compared in the methods that have both. The methods disagree on it if two put it in opposite orders, each by more than any stated margin, and it's otherwise too close to tell if one is within that margin. Signs are counted likewise. A percentage is null where the mean size is within the margin. Agreement between methods doesn't show that they're right.", "quantities": [{"quantity": "the relaxation volume, in Å³", "methods_and_checks": ["Plane-wave PAW DFT, from supercells' stresses, with each method on its own lattice. On about 4×4×4 k-points the main method (PBEsol, or RPBE in Fe, Co and Ni) missed 63 measured volumes of solutes and vacancies in elemental metals by just over 25% of their mean size on average, with every clear sign right, which narrowly fails a mark that was set beforehand. It was worst in iron and for both vacancies that were checked, whose contractions came out about twice the measured ones. No compound was checked. The series' departures from straight lines depend on the k-mesh, and are unsure."], "members": [{"member": "bcc Fe", "RPBE": 12.3, "PBEsol": 8.2}, {"member": "bcc Mo", "PBEsol": 3.7, "r²SCAN": 3.8, "RPBE": 4.4}, {"member": "bcc Nb", "PBEsol": 2.9, "r²SCAN": 3.1, "RPBE": 3.6}, {"member": "bcc Ta", "PBEsol": 2.9, "r²SCAN": 3.0, "RPBE": 3.4}, {"member": "bcc W", "PBEsol": 3.3, "r²SCAN": 3.5, "RPBE": 3.9}, {"member": "fcc Ag", "note": "In this host even 6×6×6 k-points leave a solute's relaxation volume somewhat uncertain.", "PBEsol": 4.5, "r²SCAN": 4.1, "RPBE": 4.3}, {"member": "fcc Al", "PBEsol": 9.4, "r²SCAN": 9.7, "RPBE": 11.1}, {"member": "fcc Au", "PBEsol": 3.4, "r²SCAN": 3.1, "RPBE": 3.7}, {"member": "fcc Co", "RPBE": 9.4, "PBEsol": 8.2}, {"member": "fcc Cu", "PBEsol": 9.4, "r²SCAN": 9.9, "RPBE": 10.6}, {"member": "fcc Ir", "PBEsol": 4.5, "r²SCAN": 4.7, "RPBE": 5.2}, {"member": "fcc Ni", "RPBE": 9.3, "PBEsol": 8.4}, {"member": "fcc Pt", "PBEsol": 3.5, "RPBE": 4.0}, {"member": "fcc Rh", "PBEsol": 5.2, "r²SCAN": 5.4, "RPBE": 5.9}, {"member": "hcp Co", "RPBE": 9.3, "PBEsol": 8.2}, {"member": "hcp Ru", "PBEsol": 5.6, "r²SCAN": 5.8, "RPBE": 6.4}, {"member": "hcp Ti", "PBEsol": 3.8, "r²SCAN": 3.7, "RPBE": 4.2}], "agreement": {"margin": 0.7, "PBEsol against RPBE": {"on_each_member's_sign": {"agree": 17, "disagree": 0}, "on_each_pair's_order": {"agree": 98, "disagree": 2, "too_close_to_tell": 36}, "mean_difference": -0.935, "mean_absolute_difference_as_percent_of_the_mean_size": 14.7, "mean_absolute_difference_in_changes_between_members_as_percent_of_their_mean_size": 23.9}, "r²SCAN against RPBE": {"on_each_member's_sign": {"agree": 12, "disagree": 0}, "on_each_pair's_order": {"agree": 43, "disagree": 0, "too_close_to_tell": 23}, "mean_difference": -0.575, "mean_absolute_difference_as_percent_of_the_mean_size": 10.3, "mean_absolute_difference_in_changes_between_members_as_percent_of_their_mean_size": 10.1}}}]}